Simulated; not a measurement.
{"series": "Core levels after adsorption of HfBr4 on the close-packed faces of bare metals", "what_changes": "the metal", "about": "These values are gathered from the members' own records, and the series may have further members that aren't given here. A pair of members is compared in the methods that have both. The methods disagree on it if two put it in opposite orders, each by more than any stated margin, and it's otherwise too close to tell if one is within that margin. Signs are counted likewise. A percentage is null where the mean size is within the margin. Agreement between methods doesn't show that they're right.", "quantities": [{"quantity": "Hf 4f7/2 binding energy from the Fermi level, in eV", "methods_and_checks": ["Plane-wave PAW DFT in VASP 6.6.1, as the difference of total energies with and without a core hole, corrected on a surface for the hole's periodic images. Each functional takes the same structure, which r²SCAN+rVV10 in our DFT code relaxed, mostly from a learned potential's proposal. Each element's binding energies are tied to one measured line, so the functionals' agreement on their size shows little, and it's their changes between members that test them. The runs have a frozen core, and on our test molecules r²SCAN's 2p shifts of Al, Si, P and S were on average 6 to 7% larger than all-electron PySCF's, by up to 0.6 eV, and some metals' were off by as large a share or more. A small shift whose initial- and final-state parts nearly cancel can be off by a larger one. A member with unlike atoms of an element gives the sort that its note names. Unless the quantity names an element, that atom can be of another element from one member to the next, as the one that binds comes first. Outside metals each face has its own zero, its vacuum level, so a change of binding energy between faces includes that of their potentials, and spectra wouldn't show it as it stands. Members can differ in their site and coverage, and their own records have the known errors."], "members": [{"member": "bare Co(0001)", "note": "4f7/2 of Hf in HfBr4, bonded to 4 Br, and to 3 Co of the surface; its own record has a doubt; its sort is unchecked against measurements", "r²SCAN": 15.63, "RPBE": 15.49, "PBEsol": 15.42}, {"member": "bare Cu(111)", "note": "4f7/2 of Hf in HfBr4, bonded to 4 Br, and to 3 Cu of the surface; its sort is unchecked against measurements", "r²SCAN": 15.93, "RPBE": 15.78, "PBEsol": 15.72}, {"member": "bare Mo(110)", "note": "4f7/2 of Hf in HfBr4, bonded to 4 Br, and to 4 Mo of the surface; its own record has a doubt; its sort is unchecked against measurements", "r²SCAN": 15.21, "RPBE": 15.13, "PBEsol": 15.1}, {"member": "bare Ru(0001)", "note": "4f7/2 of Hf in HfBr4, bonded to 4 Br, and to 4 Ru of the surface; its sort is unchecked against measurements", "r²SCAN": 15.31, "RPBE": 15.19, "PBEsol": 15.13}, {"member": "bare W(110)", "note": "4f7/2 of Hf in HfBr4, bonded to 4 Br, and to W of the surface; its sort is unchecked against measurements", "r²SCAN": 15.33, "RPBE": 15.22, "PBEsol": 15.18}], "agreement": {"margin": 0.1, "all methods": {"on_each_member's_sign": {"agree": 5, "disagree": 0}, "on_each_pair's_order": {"agree": 7, "disagree": 0, "too_close_to_tell": 3}}, "RPBE against r²SCAN": {"on_each_member's_sign": {"agree": 5, "disagree": 0}, "on_each_pair's_order": {"agree": 7, "disagree": 0, "too_close_to_tell": 3}, "mean_difference": -0.12, "mean_absolute_difference_as_percent_of_the_mean_size": 0.8, "mean_absolute_difference_in_changes_between_members_as_percent_of_their_mean_size": 9.7}, "PBEsol against r²SCAN": {"on_each_member's_sign": {"agree": 5, "disagree": 0}, "on_each_pair's_order": {"agree": 7, "disagree": 0, "too_close_to_tell": 3}, "mean_difference": -0.172, "mean_absolute_difference_as_percent_of_the_mean_size": 1.1, "mean_absolute_difference_in_changes_between_members_as_percent_of_their_mean_size": 14.8}}}, {"quantity": "shift from free HfBr4's Hf bonded to 4 Br, in eV", "methods_and_checks": ["Plane-wave PAW DFT in VASP 6.6.1, as the difference of total energies with and without a core hole, corrected on a surface for the hole's periodic images. Each functional takes the same structure, which r²SCAN+rVV10 in our DFT code relaxed, mostly from a learned potential's proposal. Each element's binding energies are tied to one measured line, so the functionals' agreement on their size shows little, and it's their changes between members that test them. The runs have a frozen core, and on our test molecules r²SCAN's 2p shifts of Al, Si, P and S were on average 6 to 7% larger than all-electron PySCF's, by up to 0.6 eV, and some metals' were off by as large a share or more. A small shift whose initial- and final-state parts nearly cancel can be off by a larger one. A member with unlike atoms of an element gives the sort that its note names. Unless the quantity names an element, that atom can be of another element from one member to the next, as the one that binds comes first. Outside metals each face has its own zero, its vacuum level, so a change of binding energy between faces includes that of their potentials, and spectra wouldn't show it as it stands. Members can differ in their site and coverage, and their own records have the known errors."], "members": [{"member": "bare Co(0001)", "note": "4f7/2 of Hf in HfBr4, bonded to 4 Br, and to 3 Co of the surface; counted from free HfBr4's Hf bonded to 4 Br; its own record has a doubt; its sort is unchecked against measurements", "r²SCAN": -3.23, "RPBE": -3.21, "PBEsol": -2.97}, {"member": "bare Cu(111)", "note": "4f7/2 of Hf in HfBr4, bonded to 4 Br, and to 3 Cu of the surface; counted from free HfBr4's Hf bonded to 4 Br; its sort is unchecked against measurements", "r²SCAN": -3.1, "RPBE": -3.09, "PBEsol": -2.86}, {"member": "bare Mo(110)", "note": "4f7/2 of Hf in HfBr4, bonded to 4 Br, and to 4 Mo of the surface; counted from free HfBr4's Hf bonded to 4 Br; its own record has a doubt; its sort is unchecked against measurements", "r²SCAN": -4.04, "RPBE": -3.9, "PBEsol": -3.65}, {"member": "bare Ru(0001)", "note": "4f7/2 of Hf in HfBr4, bonded to 4 Br, and to 4 Ru of the surface; counted from free HfBr4's Hf bonded to 4 Br; its sort is unchecked against measurements", "r²SCAN": -3.53, "RPBE": -3.42, "PBEsol": -3.19}, {"member": "bare W(110)", "note": "4f7/2 of Hf in HfBr4, bonded to 4 Br, and to W of the surface; counted from free HfBr4's Hf bonded to 4 Br; its sort is unchecked against measurements", "r²SCAN": -3.63, "RPBE": -3.57, "PBEsol": -3.4}], "agreement": {"margin": 0.1, "all methods": {"on_each_member's_sign": {"agree": 5, "disagree": 0}, "on_each_pair's_order": {"agree": 9, "disagree": 0, "too_close_to_tell": 1}}, "RPBE against r²SCAN": {"on_each_member's_sign": {"agree": 5, "disagree": 0}, "on_each_pair's_order": {"agree": 9, "disagree": 0, "too_close_to_tell": 1}, "mean_difference": 0.068, "mean_absolute_difference_as_percent_of_the_mean_size": 1.9, "mean_absolute_difference_in_changes_between_members_as_percent_of_their_mean_size": 15.4}, "PBEsol against r²SCAN": {"on_each_member's_sign": {"agree": 5, "disagree": 0}, "on_each_pair's_order": {"agree": 9, "disagree": 0, "too_close_to_tell": 1}, "mean_difference": 0.292, "mean_absolute_difference_as_percent_of_the_mean_size": 8.3, "mean_absolute_difference_in_changes_between_members_as_percent_of_their_mean_size": 18.4}}}, {"quantity": "Br 3d5/2 binding energy from the Fermi level, in eV", "methods_and_checks": ["Plane-wave PAW DFT in VASP 6.6.1, as the difference of total energies with and without a core hole, corrected on a surface for the hole's periodic images. Each functional takes the same structure, which r²SCAN+rVV10 in our DFT code relaxed, mostly from a learned potential's proposal. Each element's binding energies are tied to one measured line, so the functionals' agreement on their size shows little, and it's their changes between members that test them. The runs have a frozen core, and on our test molecules r²SCAN's 2p shifts of Al, Si, P and S were on average 6 to 7% larger than all-electron PySCF's, by up to 0.6 eV, and some metals' were off by as large a share or more. A small shift whose initial- and final-state parts nearly cancel can be off by a larger one. A member with unlike atoms of an element gives the sort that its note names. Unless the quantity names an element, that atom can be of another element from one member to the next, as the one that binds comes first. Outside metals each face has its own zero, its vacuum level, so a change of binding energy between faces includes that of their potentials, and spectra wouldn't show it as it stands. Members can differ in their site and coverage, and their own records have the known errors."], "members": [{"member": "bare Co(0001)", "note": "3d5/2 of Br in HfBr4, bonded to Hf, and to 3 Co of the surface; its sort is unchecked against measurements", "r²SCAN": 69.42, "RPBE": 69.45, "PBEsol": 69.41}, {"member": "bare Cu(111)", "note": "3d5/2 of Br in HfBr4, bonded to Hf, and to 2 Cu of the surface; its sort is unchecked against measurements", "r²SCAN": 69.03, "RPBE": 69.09, "PBEsol": 69.05}, {"member": "bare Mo(110)", "note": "3d5/2 of Br in HfBr4, bonded to Hf, and to 3 Mo of the surface; its own record has a doubt; its sort is unchecked against measurements", "r²SCAN": 69.96, "RPBE": 69.98, "PBEsol": 69.97}, {"member": "bare Ru(0001)", "note": "3d5/2 of Br in HfBr4, bonded to Hf, and to 3 Ru of the surface; its sort is unchecked against measurements", "r²SCAN": 69.7, "RPBE": 69.75, "PBEsol": 69.74}, {"member": "bare W(110)", "note": "3d5/2 of Br in HfBr4, bonded to Hf, and to 2 W of the surface; its sort is unchecked against measurements", "r²SCAN": 69.76, "RPBE": 69.82, "PBEsol": 69.8}], "agreement": {"margin": 0.1, "all methods": {"on_each_member's_sign": {"agree": 5, "disagree": 0}, "on_each_pair's_order": {"agree": 9, "disagree": 0, "too_close_to_tell": 1}}, "RPBE against r²SCAN": {"on_each_member's_sign": {"agree": 5, "disagree": 0}, "on_each_pair's_order": {"agree": 9, "disagree": 0, "too_close_to_tell": 1}, "mean_difference": 0.044, "mean_absolute_difference_as_percent_of_the_mean_size": 0.1, "mean_absolute_difference_in_changes_between_members_as_percent_of_their_mean_size": 5.0}, "PBEsol against r²SCAN": {"on_each_member's_sign": {"agree": 5, "disagree": 0}, "on_each_pair's_order": {"agree": 9, "disagree": 0, "too_close_to_tell": 1}, "mean_difference": 0.02, "mean_absolute_difference_as_percent_of_the_mean_size": 0.0, "mean_absolute_difference_in_changes_between_members_as_percent_of_their_mean_size": 5.9}}}, {"quantity": "shift from free HfBr4's Br bonded to Hf, in eV", "methods_and_checks": ["Plane-wave PAW DFT in VASP 6.6.1, as the difference of total energies with and without a core hole, corrected on a surface for the hole's periodic images. Each functional takes the same structure, which r²SCAN+rVV10 in our DFT code relaxed, mostly from a learned potential's proposal. Each element's binding energies are tied to one measured line, so the functionals' agreement on their size shows little, and it's their changes between members that test them. The runs have a frozen core, and on our test molecules r²SCAN's 2p shifts of Al, Si, P and S were on average 6 to 7% larger than all-electron PySCF's, by up to 0.6 eV, and some metals' were off by as large a share or more. A small shift whose initial- and final-state parts nearly cancel can be off by a larger one. A member with unlike atoms of an element gives the sort that its note names. Unless the quantity names an element, that atom can be of another element from one member to the next, as the one that binds comes first. Outside metals each face has its own zero, its vacuum level, so a change of binding energy between faces includes that of their potentials, and spectra wouldn't show it as it stands. Members can differ in their site and coverage, and their own records have the known errors."], "members": [{"member": "bare Co(0001)", "note": "3d5/2 of Br in HfBr4, bonded to Hf, and to 3 Co of the surface; counted from free HfBr4's Br bonded to Hf; its sort is unchecked against measurements", "r²SCAN": -1.74, "RPBE": -1.85, "PBEsol": -1.67}, {"member": "bare Cu(111)", "note": "3d5/2 of Br in HfBr4, bonded to Hf, and to 2 Cu of the surface; counted from free HfBr4's Br bonded to Hf; its sort is unchecked against measurements", "r²SCAN": -2.3, "RPBE": -2.39, "PBEsol": -2.21}, {"member": "bare Mo(110)", "note": "3d5/2 of Br in HfBr4, bonded to Hf, and to 3 Mo of the surface; counted from free HfBr4's Br bonded to Hf; its own record has a doubt; its sort is unchecked against measurements", "r²SCAN": -1.59, "RPBE": -1.66, "PBEsol": -1.47}, {"member": "bare Ru(0001)", "note": "3d5/2 of Br in HfBr4, bonded to Hf, and to 3 Ru of the surface; counted from free HfBr4's Br bonded to Hf; its sort is unchecked against measurements", "r²SCAN": -1.43, "RPBE": -1.47, "PBEsol": -1.27}, {"member": "bare W(110)", "note": "3d5/2 of Br in HfBr4, bonded to Hf, and to 2 W of the surface; counted from free HfBr4's Br bonded to Hf; its sort is unchecked against measurements", "r²SCAN": -1.51, "RPBE": -1.59, "PBEsol": -1.47}], "agreement": {"margin": 0.1, "all methods": {"on_each_member's_sign": {"agree": 5, "disagree": 0}, "on_each_pair's_order": {"agree": 8, "disagree": 0, "too_close_to_tell": 2}}, "RPBE against r²SCAN": {"on_each_member's_sign": {"agree": 5, "disagree": 0}, "on_each_pair's_order": {"agree": 8, "disagree": 0, "too_close_to_tell": 2}, "mean_difference": -0.078, "mean_absolute_difference_as_percent_of_the_mean_size": 4.6, "mean_absolute_difference_in_changes_between_members_as_percent_of_their_mean_size": 8.1}, "PBEsol against r²SCAN": {"on_each_member's_sign": {"agree": 5, "disagree": 0}, "on_each_pair's_order": {"agree": 8, "disagree": 0, "too_close_to_tell": 2}, "mean_difference": 0.096, "mean_absolute_difference_as_percent_of_the_mean_size": 5.6, "mean_absolute_difference_in_changes_between_members_as_percent_of_their_mean_size": 14.7}}}, {"quantity": "shift from the substrate's own line, of a surface atom that the species has changed, in eV", "methods_and_checks": ["Plane-wave PAW DFT in VASP 6.6.1, as the difference of total energies with and without a core hole, corrected on a surface for the hole's periodic images. Each functional takes the same structure, which r²SCAN+rVV10 in our DFT code relaxed, mostly from a learned potential's proposal. Each element's binding energies are tied to one measured line, so the functionals' agreement on their size shows little, and it's their changes between members that test them. The runs have a frozen core, and on our test molecules r²SCAN's 2p shifts of Al, Si, P and S were on average 6 to 7% larger than all-electron PySCF's, by up to 0.6 eV, and some metals' were off by as large a share or more. A small shift whose initial- and final-state parts nearly cancel can be off by a larger one. A member with unlike atoms of an element gives the sort that its note names. Unless the quantity names an element, that atom can be of another element from one member to the next, as the one that binds comes first. Outside metals each face has its own zero, its vacuum level, so a change of binding energy between faces includes that of their potentials, and spectra wouldn't show it as it stands. Members can differ in their site and coverage, and their own records have the known errors."], "members": [{"member": "bare Co(0001)", "note": "2p3/2 of surface Co bonded to 9 Co, and to Hf of the species; its own record has a doubt; its sort is unchecked against measurements", "r²SCAN": 0.13, "RPBE": 0.11, "PBEsol": 0.08}, {"member": "bare Cu(111)", "note": "2p3/2 of surface Cu bonded to 9 Cu, and to Hf of the species; its sort is unchecked against measurements", "r²SCAN": 0.57, "RPBE": 0.54, "PBEsol": 0.53}, {"member": "bare Mo(110)", "note": "3d5/2 of surface Mo bonded to 10 Mo, and to Br and Hf of the species; its own record has a doubt; its sort is unchecked against measurements", "r²SCAN": -0.26, "RPBE": -0.26, "PBEsol": -0.25}, {"member": "bare Ru(0001)", "note": "3d5/2 of surface Ru bonded to 9 Ru, and to Hf and Br of the species; its sort is unchecked against measurements", "r²SCAN": -0.32, "RPBE": -0.31, "PBEsol": -0.3}, {"member": "bare W(110)", "note": "4f7/2 of surface W bonded to 10 W, and to Hf of the species; its sort is unchecked against measurements", "r²SCAN": -0.86, "RPBE": -0.79, "PBEsol": -0.78}], "agreement": {"margin": 0.1, "all methods": {"on_each_member's_sign": {"agree": 4, "disagree": 0, "too_close_to_tell": 1}, "on_each_pair's_order": {"agree": 9, "disagree": 0, "too_close_to_tell": 1}}, "RPBE against r²SCAN": {"on_each_member's_sign": {"agree": 5, "disagree": 0}, "on_each_pair's_order": {"agree": 9, "disagree": 0, "too_close_to_tell": 1}, "mean_difference": 0.006, "mean_absolute_difference_as_percent_of_the_mean_size": 6.1, "mean_absolute_difference_in_changes_between_members_as_percent_of_their_mean_size": 6.9}, "PBEsol against r²SCAN": {"on_each_member's_sign": {"agree": 4, "disagree": 0, "too_close_to_tell": 1}, "on_each_pair's_order": {"agree": 9, "disagree": 0, "too_close_to_tell": 1}, "mean_difference": 0.004, "mean_absolute_difference_as_percent_of_the_mean_size": 9.3, "mean_absolute_difference_in_changes_between_members_as_percent_of_their_mean_size": 9.7}}}]}